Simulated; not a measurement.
{"formula": "Cd2Os(CN)6", "space_group": "P-31m", "property": "relaxed structure and formation energy", "method": {"name": "r²SCAN", "program": "dft", "known_error": "On compounds other than oxides and halides in our tests, it missed measured formation enthalpies by 0.06 eV per atom and volumes by 1.6% on average. Its competing phases and elements may have used any of our builds. Put on one zero, their energies agreed within 0.13 meV per atom in nine of ten, but about one magnetic run in fifty ended in another state."}, "notes": ["A learned potential took the relaxation's first steps, and DFT finished it. No distortion of lower symmetry was looked for, except any that an order of spins or orbitals brings, so the crystal may be unstable against one.", "The values with spin–orbit coupling rest on a further run, with no atom moved. All the others leave it out.", "The hull is built from a list of measured and predicted phases of these elements, in the same method. Most of those were relaxed by a learned potential and then loosely by DFT, which in a few left the potential's cell as it was.", "In our tests the cohesive energies of 22 transition metals missed by 0.4 eV per atom on average, and a compound carries its elements' errors in proportion.", "The formation energy is relative to hcp Cd, hcp Os, graphite and N₂ molecules.", "Our list of phases has no other structure of this formula, so none was compared.", "The relaxed crystal is itself among the listed phases, one from the Materials Project.", "The gap in r²SCAN is typically 20 to 30% too narrow, by our tests.", "With spin–orbit coupling a gap in r²SCAN is usually too narrow, so it needn't be nearer the real one than the gap without."], "structure": {"cell": {"a": 6.363, "c": 6.616}, "sites": [["Cd", "2c", "1/3", "2/3", 0], ["Os", "1b", 0, 0, 0.5], ["C", "6k", 0.2501, 0, 0.3153], ["N", "6k", 0.3864, 0, 0.1956]], "relaxed_in": "r²SCAN", "before_relaxation": {"source": "a calculated one from the Open Quantum Materials Database", "space_group": "P-31m", "cell": {"a": 6.352, "c": 6.568}, "sites": [["Cd", "2c", "1/3", "2/3", 0], ["Os", "1b", 0, 0, 0.5], ["C", "6k", 0.2525, 0, 0.3176], ["N", "6k", 0.3957, 0, 0.202]]}}, "values": {"formation_energy_eV_per_atom": 0.101, "energy_above_hull_meV_per_atom": 114, "cohesive_energy_eV_per_atom": 5.54, "band_gap_eV": 2.96, "gap_is_direct": true, "least_direct_gap_eV": 2.96, "density_g_per_cm3": 4.09, "volume_Å3_per_atom": 15.47, "magnetic_order": "none", "formation_energy_with_spin_orbit_eV_per_atom": 0.105, "band_gap_with_spin_orbit_eV": 2.76, "least_direct_gap_with_spin_orbit_eV": 2.76, "dimensions_of_bonding": 3, "is_polar": false, "nearest_neighbours_Å": {"C–N": 1.17, "Os–C": 2.01, "Cd–N": 2.36}, "neighbours": {"Cd": "6 N at 2.36 Å [CdN₆ octahedron, angles 78 to 98°]", "Os": "6 C at 2.01 Å [OsC₆ octahedron, angles 87 to 93°]", "C": "1 N at 1.17 Å and 1 Os at 2.01 Å (N–C–Os 175°)", "N": "1 C at 1.17 Å and 2 Cd at 2.36 Å"}, "shortest_distances_of_other_pairs_Å": {"Cd–Cd": 3.67}, "lowest_mixture_of_other_formulas": [{"formula": "CdCN2", "space_group": "R-3m", "share_of_atoms": 0.533, "formation_energy_eV_per_atom": -0.021, "structure_is_from": "the Materials Project"}, {"formula": "C", "share_of_atoms": 0.267}, {"formula": "N2", "space_group": "Pa-3", "share_of_atoms": 0.133, "formation_energy_eV_per_atom": -0.016, "structure_is_from": "the Materials Project"}, {"formula": "Os", "share_of_atoms": 0.067}], "energy_above_that_mixture_meV_per_atom": 114}, "notes_on_the_results": {"notes": ["Through its 6 N, Cd shares edges with 3 Cd. That count leaves out Os and C.", "No moments survive from a start with parallel spins.", "The band gap is direct, at Γ."]}, "run_times": {"relaxation_and_ground_state": ["r²SCAN single point, 3 runs (15 atoms): from 8 s (3×3×3 k-mesh) to 14 s (192 k-points) on 4 vCPUs (AMD EPYC), summing to 33 s.", "r²SCAN relaxation (15 atoms, 4×4×4 k-mesh, 6 steps): 13 s on 4 vCPUs (AMD EPYC).", "r²SCAN single point with band energies (15 atoms, 4×4×4 k-mesh, bands at 62 k-points): 8 s on 16 vCPUs (AMD EPYC).", "r²SCAN single point with band energies (15 atoms, 4×4×4 k-mesh, bands at 3 k-points): 8 s on 4 vCPUs (AMD EPYC).", "r²SCAN+SOC single point with band energies, 2 runs (15 atoms, 3×3×3 k-mesh): 7 s (bands at 7 k-points) and 8 s (with a search for the band edges over many further k-points) on 16 vCPUs (AMD EPYC).", "Together these used 9.7 vCPU-minutes."]}}